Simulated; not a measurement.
{"formula": "TlPuGeS3", "space_group": "P2_1/m", "property": "relaxed structure and formation energy", "method": {"name": "r²SCAN+rVV10", "program": "dft", "known_error": "On compounds of Pa to Cm in our tests, with or without rVV10, it missed over 50 measured formation enthalpies by 0.07 to 0.08 eV per atom and 147 volumes by 2.2% on average."}, "notes": ["A learned potential took the relaxation's first steps, and DFT finished it. No distortion of lower symmetry was looked for, except any that an order of spins or orbitals brings, so the crystal may be unstable against one.", "The values with spin–orbit coupling rest on a further run, with no atom moved and the spins started along c. All the others leave it out. With Pa to Cm we haven't tested the coupling's effect on the formation energy against measurement, and it can differ much between functionals and between programs.", "The hull is built from a list of measured and predicted phases of these elements, in the same method. Most of those were relaxed by a learned potential and then loosely by DFT, which in a few left the potential's cell as it was.", "In our tests the cohesive energies of Th to Cm missed by up to 1 eV per atom.", "Without spin–orbit coupling, which lowers free atoms of Tl, Pb, Bi and Po, the cohesive energy is too high.", "The density takes Pu's mass number as 244.", "A label such as S1 counts that element's sites, in the structure's order.", "Our list of phases has no other structure of this formula, so none was compared.", "A partly filled 5f shell has several states in r²SCAN, and a calculation can end in one that is up to 0.1 eV per atom above the lowest, with another gap and another ranking of the magnetic orders.", "The moments on plutonium are the spins alone, without the orbital moment, which opposes the spin and is usually as large or larger. The real moments on plutonium, and their order, may be quite different, or they may vanish. With five 5f electrons plutonium's real moment is about 1 μB at most, and with six it is zero, so a larger spin here doesn't mean a larger real moment.", "Plutonium has no stable isotope, so this crystal is radioactive.", "Its gap is called direct or indirect in the zone of the magnetic cell, which is 4 times as large as the crystal's primitive cell and folds its bands. r²SCAN puts the filled 5f levels of plutonium too high and the empty ones too low, so the real gap may be much wider than r²SCAN's.", "Its band edges weren't searched for again with spin–orbit coupling, so its gap with that may be too wide. Its two gaps alone don't show whether spin–orbit coupling has inverted the bands.", "With spin–orbit coupling a gap in r²SCAN+rVV10 is usually too narrow, unless the bands are inverted, so it needn't be nearer the real one than the gap without.", "r²SCAN+rVV10 can choose the wrong magnetic order, or give one to a crystal that really has none."], "caution": "Some of these results are doubtful; see the notes after them.", "values": {"formation_energy_eV_per_atom": -1.059, "energy_above_hull_meV_per_atom": 88, "cohesive_energy_eV_per_atom": 4.28, "band_gap_eV": 0.64, "gap_is_direct": true, "least_direct_gap_eV": 0.64, "density_g_per_cm3": 6.54, "volume_Å3_per_atom": 26.13, "magnetic_order": "antiferromagnetic", "kind_of_order_is_decided_in_this_method": true, "net_moment_μB_per_formula_unit": 0.0, "formation_energy_with_spin_orbit_eV_per_atom": -1.02, "band_gap_with_spin_orbit_eV": 0.38, "dimensions_of_bonding": 3, "is_polar": false, "nearest_neighbours_Å": {"Ge–S": 2.34, "Pu–S": 2.75, "Tl–S": 3.04}, "neighbours": {"Tl": "7 S at 3.04 to 3.56 Å and 1 Ge at 3.31 Å", "Pu": "6 S at 2.75 to 2.80 Å [PuS₆ octahedron, angles 83 to 101°]", "Ge": "3 S (1 at 2.34 and 2 at 2.49 Å), 2 Ge at 2.96 Å and 1 Tl at 3.31 Å", "S1": "2 Ge at 2.49 Å (102° apart), 1 Pu at 2.75 Å and 2 Tl at 3.56 Å", "S2": "1 Ge at 2.34 Å, 2 Pu at 2.80 Å and 3 Tl (1 at 3.39 and 2 at 3.48 Å)", "S3": "3 Pu (2 at 2.76 and 1 at 2.78 Å) and 2 Tl at 3.04 Å"}, "shortest_distances_of_other_pairs_Å": {"Pu–Ge": 3.64, "Tl–Tl": 3.89, "Pu–Pu": 3.89}, "lowest_mixture_of_other_formulas": [{"formula": "Tl2GeS3", "space_group": "P-1", "share_of_atoms": 0.5, "formation_energy_eV_per_atom": -0.497, "structure_is_from": "the Materials Project"}, {"formula": "Pu2S3", "space_group": "Pnma", "share_of_atoms": 0.417, "formation_energy_eV_per_atom": -2.157, "structure_is_by_analogy": true}, {"formula": "Ge", "share_of_atoms": 0.083}], "energy_above_that_mixture_meV_per_atom": 88}, "structure": {"cell": {"a": 9.002, "b": 3.886, "c": 9.129, "beta": 100.89}, "sites": [["Tl", "2e", 0.1786, 0.25, 0.1681], ["Pu", "2e", 0.1784, 0.25, 0.6319], ["Ge", "2e", 0.5353, 0.25, 0.1239], ["S", "2e", 0.4892, 0.25, 0.7114], ["S", "2e", 0.7986, 0.25, 0.1435], ["S", "2e", 0.864, 0.25, 0.5868]], "relaxed_in": "r²SCAN+rVV10", "before_relaxation": {"source": "a calculated one from the Alexandria database", "space_group": "P2_1/m", "cell": {"a": 9.165, "b": 3.923, "c": 9.362, "beta": 102.72}, "sites": [["Tl", "2e", 0.1898, 0.25, 0.1959], ["Pu", "2e", 0.1674, 0.25, 0.6399], ["Ge", "2e", 0.5457, 0.25, 0.126], ["S", "2e", 0.4738, 0.25, 0.7121], ["S", "2e", 0.8091, 0.25, 0.1471], ["S", "2e", 0.86, 0.25, 0.5681]]}}, "notes_on_the_results": {"notes": ["Through its 7 S, Tl shares faces with 2 Tl, edges with 2 Tl, 4 Pu and 1 Ge, and corners with 6 Pu and 5 Ge. Through its 6 S, Pu shares edges with 4 Tl, 4 Pu and 2 Ge, and corners with 6 Tl. Through its 3 S, Ge shares edges with 1 Tl and 2 Pu, and corners with 5 Tl and 2 Ge (Ge–S–Ge 102°).", "The crystal's strongest bonds, judged by their lengths, formed layers before its relaxation, and now form a three-dimensional network. A bond that joins them, Tl–S, has shortened from 3.76 to 3.48 Å.", "The formation energy is relative to hcp Tl, distorted δ-Pu (not its usual form, antiferromagnetic in r²SCAN+rVV10, unlike the real metal), diamond Ge and orthorhombic S₈.", "In its magnetic order, a distortion strains the crystal by up to 0.2% and shifts atoms by up to 0.02 Å, which is averaged out in the structure that is given."]}, "run_times": {"relaxation_and_ground_state": ["The learned potential PET-OMat, first guess at the structure, which DFT may not use (12 atoms): 12 s on 4 vCPUs (AMD EPYC).", "r²SCAN+rVV10 single point, 3 runs (12 atoms, spin-polarised): from 2.1 min to 2.6 min (both of those: 40 k-points, light settings) on 4 vCPUs (Intel Xeon), summing to 7.2 min.", "r²SCAN+rVV10 single point, 13 runs (spin-polarised): from 30 s (12 atoms, 48 k-points, light settings) to 15 min (24 atoms, 64 k-points) on 16 vCPUs (Intel Xeon), summing to 32 min.", "r²SCAN+rVV10 single point, 2 runs (48 atoms, spin-polarised): 11 min (18 k-points, light settings) and 62 min (32 k-points) on 32 vCPUs (Intel Xeon).", "r²SCAN+rVV10 relaxation, 3 runs (12 atoms, spin-polarised): from 2.7 min (120 k-points, 7 steps) to 11 min (120 k-points, 14 steps) on 16 vCPUs, summing to 19 min.", "r²SCAN+rVV10 relaxation, 6 runs (spin-polarised): from 12 min (24 atoms, 72 k-points, 2 steps) to 4.2 h (48 atoms, 36 k-points, 6 steps) on 32 vCPUs (Intel Xeon), summing to 10 h.", "r²SCAN+rVV10 relaxation, with its SCF unconverged, 4 runs (spin-polarised): from 5.8 min (24 atoms, 72 k-points) to 35 min (48 atoms, 36 k-points) on 16 vCPUs, summing to 55 min.", "r²SCAN+rVV10 single point with band energies, 4 runs (48 atoms, spin-polarised): from 17 min (12 k-points, bands at 13 k-points) to 37 min (36 k-points, bands at 105 k-points) on 16 vCPUs (Intel Xeon), summing to 2.1 h.", "r²SCAN+rVV10+SOC single point with band energies, with its SCF unconverged, 2 runs (48 atoms, 12 k-points, bands at 13 k-points): 3.4 to 3.9 h each on 16 vCPUs (Intel Xeon).", "r²SCAN+rVV10+SOC single point with band energies (48 atoms, 12 k-points, bands at 13 k-points): 3.6 h on 32 vCPUs (Intel Xeon).", "Together these used 662 vCPU-hours."]}}